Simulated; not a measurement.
{"formula": "SrNi4As2", "space_group": "Cmmm", "property": "Bader charges", "method": {"name": "r²SCAN, with Bader's analysis of the density", "program": "our DFT code", "known_error": "In our tests on over 100 crystals, our DFT code's and VASP's mean charges of an element differed by 0.01 e in the median, and by about 0.3 e at most, in perchlorates, where our DFT code's match a calculation with all the electrons."}, "notes": ["A Bader charge is not an oxidation state: in a salt it's usually smaller, and in an alloy it also counts how the atoms share the space.", "Our own script averages the atoms' charges, and gives any maximum of the density on a bond between two like atoms of a non-metal or metalloid to those atoms.", "Electrons between the atoms, as in an electride, count as an atom's unless the density has a maximum there."], "caution": "The crystal's structure or ground state is in some doubt; see the notes after the results.", "values": {"mean_charges_e": {"Sr": 1.43, "Ni": -0.01, "As": -0.69}, "mean_basin_volumes_Å3": {"Sr": 18.4, "Ni": 12.6, "As": 21.8}}, "structure": {"cell": {"a": 3.977, "b": 14.281, "c": 3.957}, "sites": [["Sr", "2a", 0, 0, 0], ["Ni", "4i", 0, 0.3016, 0], ["Ni", "4j", 0, 0.1971, 0.5], ["As", "4j", 0, 0.3826, 0.5]], "relaxed_in": "r²SCAN", "starting_structure": "a calculated one from the Alexandria database"}, "ground_state": {"method": "r²SCAN", "program": "our DFT code", "energy_above_hull_meV_per_atom": 80, "magnetic_order": "ferromagnetic"}, "notes_on_the_results": {"notes": ["The remaining notes are on the crystal's structure and ground state.", "Another structure of this formula, one from Alexandria in space group R-3m, lies 37 meV per atom below the crystal.", "DFT often gives a metal weak moments that the real one lacks, so this one's may not be real."]}, "run_times": {"this_property": ["Our DFT code, r²SCAN single point with Bader charges (7 atoms, 800 k-points, spin-polarised): 36 s on 16 vCPUs (AMD EPYC)."]}}